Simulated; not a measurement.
{"material": "amorphous SiZrO₄ on InP", "family": "amorphous insulators on silicon, germanium and other cubic channels", "design": {"channel": "InP", "host": "Si", "guest": "Zr", "share": 0.5, "nitrogen": 0}, "what": "one periodic stack of amorphous SiZrO₄ and InP(001), with two interfaces", "formula": "In48Zr25O112P40Si25", "method": "A stack is periodic, with two abrupt interfaces on InP(001), and has no native oxide, interlayer, hydrogen or fixed charge. Both of the channel's faces end in In. The insulator has just enough extra anions to take the electrons of the faces' cut bonds. The insulator was melted and quenched between the faces by the learned potential PET-MAD, with every mass set to 25 u, under restraints that keep the channel whole, its back bonds free of anions, the anions apart and the film unpolarised. Then r²SCAN relaxed it for up to about eight steps at one k-point, with the channel's inner planes held, and lined up the two sides by the potentials at their atoms. The insulator's edges are medians over 6 cells of the glass alone, which PET-MAD quenched and r²SCAN relaxed. They are from PBE0 with 1/ε∞ of exact exchange, in one snapshot of PET-MAD's zero-point and 300 K vibrations. The channel's edges are HSE06's at r²SCAN's lattice, with the valence edge raised as spin–orbit coupling raises r²SCAN's. The code is our DFT code, but for the channel's lattice and spin–orbit shift and the glass's ε∞, which are VASP's.", "check_against_measurements": {"summary": "This method failed its check, against internal photoemission from one group on 12 channels and photoemission from seven groups on silicon. Between channels, a change in the insulator's conduction edge over the channel's valence edge was 0.68 eV off (root mean square), where 0.5 was allowed and predicting no change gives 0.70. A change of insulator was 0.69 eV off for electrons, against 0.64, and 0.87 for holes, against 0.92. Without silica, both were about twice as far off as predicting no change. Against internal photoemission, the conduction edges of insulators other than silica lay 0.5 eV too low on silicon, on average, and 0.5 eV too high on germanium. Barriers for holes were 0.7 eV too high on average, and Al₂O₃'s and HfO₂'s on silicon 0.9 to 2.3 eV too high. Nine of the alloy channels weren't compared, SiGe among them. The channel's gap, which the barrier for electrons subtracts, is unchecked, as are the density, the permittivity and the bonds.", "properties": {}}, "caveats": ["The potential feels no long-range field, and it sets where the ions near the interface end up, and so the interface's dipole. Melting eight pairs again in r²SCAN moved their mean barriers by up to 0.7 eV, and the standard errors leave that out.", "A stack has a gap if r²SCAN gives it over 0.3 eV at its one k-point. The others are averaged in, and the mean is unsound if they are the majority.", "By our own rule, a cell is partly crystallised if its cations' strongest Bragg peak is over half a perfect crystal's. Glassy ones have 0.15 to 0.4 of it, and some lie between.", "The hybrid's gaps of these glasses can miss those of real films by about 2 eV either way. Silica's is 9.9 eV against a measured 8.9 (Afanas'ev and Stesmans, 2000)."], "this_stack": {"electron_barrier_ev": 3.419, "hole_barrier_ev": 2.56, "r2scan_gap_at_one_k_point_ev": 1.767}, "mean_of_all_stacks": {"electron_barrier_ev": 2.894, "hole_barrier_ev": 3.085, "percent_with_a_gap": 100.0}, "partly_crystallised": false, "strongest_bragg_peak_of_the_cations": 0.27, "mean_atom_of_the_channel_faces": {"bonds_to_insulator_anions": 2.562, "bonds_to_insulator_cations": 0.312, "bonds_along_the_face": 0.0, "share_with_under_four_bonds": 0.0}, "largest_force_left_ev_angstrom": 0.198, "quench_ps": 13.8, "structure_from_learned_potential": {"lattice_angstrom": [[11.81, 0.0, 0.0], [0.0, 11.81, 0.0], [0.0, 0.0, 33.479]], "sites_fractional": [["In", 0.9971, 0.0001, 0.4391], ["In", 0.2658, 0.2553, 0.4382], ["In", 0.0086, 0.5011, 0.435], ["In", 0.2555, 0.7789, 0.4377], ["In", 0.497, 0.9823, 0.4371], ["In", 0.7718, 0.262, 0.4356], ["In", 0.5009, 0.4989, 0.4365], ["In", 0.7819, 0.7327, 0.4412], ["P", 0.1391, 0.3788, 0.3952], ["P", 0.3878, 0.1257, 0.3953], ["P", 0.1233, 0.8868, 0.3934], ["P", 0.3813, 0.64, 0.3991], ["P", 0.6315, 0.3786, 0.3953], ["P", 0.88, 0.1252, 0.393], ["P", 0.6428, 0.8662, 0.4014], ["P", 0.8857, 0.6205, 0.39], ["In", 0.0079, 0.2549, 0.3525], ["In", 0.2552, 0.0089, 0.3519], ["In", 0.0055, 0.755, 0.3508], ["In", 0.2582, 0.51, 0.353], ["In", 0.5061, 0.2542, 0.3519], ["In", 0.75, 0.0004, 0.3528], ["In", 0.5088, 0.7552, 0.3531], ["In", 0.7514, 0.5011, 0.3506], ["P", 0.125, 0.125, 0.3087], ["P", 0.375, 0.375, 0.3087], ["P", 0.125, 0.625, 0.3087], ["P", 0.375, 0.875, 0.3087], ["P", 0.625, 0.125, 0.3087], ["P", 0.875, 0.375, 0.3087], ["P", 0.625, 0.625, 0.3087], ["P", 0.875, 0.875, 0.3087], ["In", 0.0, 0.0, 0.2646], ["In", 0.25, 0.25, 0.2646], ["In", 0.0, 0.5, 0.2646], ["In", 0.25, 0.75, 0.2646], ["In", 0.5, 0.0, 0.2646], ["In", 0.75, 0.25, 0.2646], ["In", 0.5, 0.5, 0.2646], ["In", 0.75, 0.75, 0.2646], ["P", 0.125, 0.375, 0.2205], ["P", 0.375, 0.125, 0.2205], ["P", 0.125, 0.875, 0.2205], ["P", 0.375, 0.625, 0.2205], ["P", 0.625, 0.375, 0.2205], ["P", 0.875, 0.125, 0.2205], ["P", 0.625, 0.875, 0.2205], ["P", 0.875, 0.625, 0.2205], ["In", 0.0, 0.25, 0.1764], ["In", 0.25, 0.0, 0.1764], ["In", 0.0, 0.75, 0.1764], ["In", 0.25, 0.5, 0.1764], ["In", 0.5, 0.25, 0.1764], ["In", 0.75, 0.0, 0.1764], ["In", 0.5, 0.75, 0.1764], ["In", 0.75, 0.5, 0.1764], ["P", 0.125, 0.125, 0.1323], ["P", 0.375, 0.375, 0.1323], ["P", 0.125, 0.625, 0.1323], ["P", 0.375, 0.875, 0.1323], ["P", 0.625, 0.125, 0.1323], ["P", 0.875, 0.375, 0.1323], ["P", 0.625, 0.625, 0.1323], ["P", 0.875, 0.875, 0.1323], ["In", 0.004, 0.9985, 0.0895], ["In", 0.2501, 0.2503, 0.0863], ["In", 0.9942, 0.5049, 0.0878], ["In", 0.2479, 0.7561, 0.0875], ["In", 0.4988, 0.0013, 0.0863], ["In", 0.7509, 0.2507, 0.0894], ["In", 0.4946, 0.5062, 0.0905], ["In", 0.7492, 0.7501, 0.0869], ["P", 0.1198, 0.3796, 0.0445], ["P", 0.3811, 0.1305, 0.0399], ["P", 0.1265, 0.8833, 0.0432], ["P", 0.3811, 0.6344, 0.0451], ["P", 0.6246, 0.3838, 0.0504], ["P", 0.8848, 0.1305, 0.048], ["P", 0.6271, 0.8786, 0.0418], ["P", 0.8712, 0.626, 0.0416], ["In", 0.9927, 0.257, 0.0004], ["In", 0.2382, 0.0185, 0.998], ["In", 0.9968, 0.7602, 0.0], ["In", 0.2388, 0.521, 0.0068], ["In", 0.5007, 0.2783, 0.0017], ["In", 0.7693, 0.0026, 0.0042], ["In", 0.5162, 0.7404, 0.9984], ["In", 0.7375, 0.4968, 0.0002], ["O", 0.7199, 0.6104, 0.613], ["O", 0.3069, 0.1958, 0.4987], ["O", 0.7881, 0.7796, 0.5705], ["O", 0.1398, 0.2082, 0.648], ["Si", 0.5777, 0.6113, 0.8439], ["Si", 0.2057, 0.7477, 0.7711], ["O", 0.6992, 0.1087, 0.8607], ["O", 0.1708, 0.0392, 0.604], ["Si", 0.7238, 0.2567, 0.9573], ["O", 0.3435, 0.916, 0.4644], ["O", 0.3199, 0.8761, 0.5509], ["O", 0.6294, 0.625, 0.9712], ["O", 0.4968, 0.6494, 0.7479], ["O", 0.8268, 0.3387, 0.9774], ["O", 0.0224, 0.1885, 0.7362], ["O", 0.3773, 0.9345, 0.6315], ["O", 0.3605, 0.9503, 0.79], ["O", 0.6658, 0.5871, 0.6873], ["O", 0.2447, 0.2859, 0.925], ["O", 0.0354, 0.4403, 0.5654], ["O", 0.8808, 0.8898, 0.9796], ["O", 0.2706, 0.3932, 0.5525], ["Zr", 0.3199, 0.1164, 0.6287], ["Si", 0.6941, 0.6333, 0.9273], ["Zr", 0.6667, 0.6348, 0.7442], ["O", 0.2701, 0.5033, 0.8503], ["Zr", 0.5109, 0.9553, 0.6775], ["O", 0.7053, 0.082, 0.5388], ["Si", 0.0483, 0.8063, 0.6562], ["O", 0.4938, 0.5058, 0.8358], ["O", 0.0181, 0.2895, 0.9373], ["Si", 0.09, 0.1524, 0.6077], ["O", 0.8386, 0.0339, 0.9171], ["O", 0.121, 0.1204, 0.896], ["O", 0.1223, 0.6397, 0.9845], ["O", 0.37, 0.3826, 0.9819], ["Zr", 0.6949, 0.295, 0.7564], ["O", 0.6314, 0.646, 0.5411], ["O", 0.5128, 0.7279, 0.8359], ["O", 0.3496, 0.2044, 0.7714], ["O", 0.0907, 0.3551, 0.8121], ["O", 0.5275, 0.0016, 0.7334], ["O", 0.3464, 0.2819, 0.6186], ["Zr", 0.8205, 0.4931, 0.8052], ["O", 0.4508, 0.7834, 0.9459], ["Zr", 0.9737, 0.5737, 0.7185], ["O", 0.8928, 0.3738, 0.4602], ["O", 0.7946, 0.9746, 0.6069], ["O", 0.6749, 0.133, 0.4613], ["O", 0.2731, 0.7486, 0.8152], ["O", 0.8372, 0.3141, 0.7913], ["O", 0.6892, 0.1393, 0.9778], ["O", 0.619, 0.5953, 0.89], ["Zr", 0.8687, 0.0798, 0.5518], ["O", 0.1398, 0.796, 0.6188], ["O", 0.5435, 0.306, 0.78], ["Si", 0.3578, 0.8531, 0.9216], ["O", 0.5785, 0.0183, 0.6197], ["O", 0.0771, 0.6883, 0.6805], ["O", 0.9175, 0.2376, 0.53], ["Si", 0.6167, 0.1204, 0.5047], ["O", 0.9606, 0.131, 0.5994], ["O", 0.5745, 0.7892, 0.5943], ["O", 0.6997, 0.1242, 0.7802], ["O", 0.3976, 0.0934, 0.6806], ["O", 0.6227, 0.9466, 0.8114], ["O", 0.7386, 0.177, 0.6287], ["Zr", 0.0798, 0.165, 0.5053], ["Si", 0.7724, 0.2848, 0.6581], ["O", 0.1743, 0.9054, 0.8562], ["O", 0.0593, 0.0729, 0.7992], ["Si", 0.3202, 0.3956, 0.9368], ["O", 0.9632, 0.9203, 0.5674], ["O", 0.4719, 0.7976, 0.6888], ["O", 0.2427, 0.5084, 0.9424], ["O", 0.7294, 0.4058, 0.6412], ["Si", 0.1365, 0.3628, 0.55], ["Si", 0.2058, 0.7755, 0.8568], ["O", 0.685, 0.6062, 0.8132], ["O", 0.1166, 0.1428, 0.449], ["O", 0.3773, 0.3844, 0.4596], ["Zr", 0.1225, 0.6295, 0.9222], ["O", 0.1122, 0.6761, 0.8601], ["Zr", 0.8921, 0.4123, 0.9121], ["Si", 0.8701, 0.8598, 0.5964], ["Zr", 0.4647, 0.8844, 0.828], ["O", 0.0918, 0.7607, 0.5267], ["O", 0.1507, 0.6183, 0.7669], ["O", 0.517, 0.0211, 0.4997], ["O", 0.6946, 0.8029, 0.7429], ["O", 0.1068, 0.8404, 0.7667], ["O", 0.6807, 0.6088, 0.4655], ["O", 0.9088, 0.289, 0.6618], ["O", 0.758, 0.4677, 0.5255], ["Si", 0.3529, 0.4009, 0.5951], ["O", 0.2984, 0.5094, 0.6157], ["O", 0.6946, 0.9932, 0.6801], ["O", 0.4143, 0.4195, 0.9035], ["Zr", 0.914, 0.4113, 0.52], ["Si", 0.4443, 0.2419, 0.8032], ["O", 0.3448, 0.6114, 0.6902], ["O", 0.2829, 0.9374, 0.9479], ["O", 0.9234, 0.7964, 0.634], ["Zr", 0.8761, 0.8612, 0.9178], ["Zr", 0.464, 0.9159, 0.5847], ["O", 0.3039, 0.7716, 0.7386], ["O", 0.612, 0.3341, 0.9568], ["O", 0.27, 0.753, 0.9007], ["Si", 0.6758, 0.7036, 0.5821], ["O", 0.4686, 0.4116, 0.5707], ["O", 0.8504, 0.6218, 0.7516], ["Zr", 0.0435, 0.3054, 0.694], ["O", 0.9713, 0.5732, 0.4941], ["Si", 0.1319, 0.2095, 0.931], ["O", 0.1322, 0.1476, 0.9756], ["Si", 0.7062, 0.0454, 0.6353], ["Zr", 0.7146, 0.963, 0.7453], ["Zr", 0.051, 0.0178, 0.8554], ["O", 0.2035, 0.0409, 0.724], ["O", 0.5428, 0.4772, 0.4975], ["O", 0.027, 0.5054, 0.9033], ["O", 0.9646, 0.5613, 0.8159], ["O", 0.918, 0.1582, 0.8538], ["Zr", 0.0507, 0.9851, 0.7407], ["O", 0.9832, 0.415, 0.7362], ["Zr", 0.9898, 0.2364, 0.7946], ["Si", 0.8151, 0.132, 0.8849], ["O", 0.8765, 0.9848, 0.7442], ["Si", 0.6579, 0.5489, 0.5089], ["O", 0.1049, 0.3422, 0.5028], ["O", 0.4134, 0.9142, 0.8828], ["O", 0.9474, 0.0481, 0.4975], ["Si", 0.6337, 0.082, 0.8201], ["O", 0.7063, 0.4605, 0.7564], ["O", 0.1618, 0.0181, 0.524], ["O", 0.3836, 0.3151, 0.8369], ["Si", 0.389, 0.44, 0.8561], ["O", 0.8797, 0.553, 0.6692], ["O", 0.7455, 0.756, 0.9178], ["O", 0.7129, 0.2538, 0.6999], ["O", 0.7853, 0.2462, 0.9126], ["O", 0.552, 0.2356, 0.5158], ["Si", 0.7498, 0.5396, 0.6537], ["O", 0.1334, 0.2308, 0.5678], ["O", 0.3945, 0.079, 0.5703], ["O", 0.9385, 0.8994, 0.865], ["Si", 0.4095, 0.7057, 0.7174], ["Zr", 0.43, 0.3441, 0.5166], ["O", 0.7932, 0.5375, 0.9381], ["O", 0.8208, 0.4299, 0.8617], ["Zr", 0.1464, 0.8782, 0.5656], ["O", 0.0462, 0.9141, 0.6839], ["O", 0.928, 0.7886, 0.4714], ["Zr", 0.2125, 0.5827, 0.6593], ["Zr", 0.3316, 0.0301, 0.5148], ["O", 0.1239, 0.6706, 0.4557], ["O", 0.0058, 0.7555, 0.9344], ["Zr", 0.123, 0.5239, 0.8191], ["Si", 0.0268, 0.7027, 0.4893], ["O", 0.5043, 0.1286, 0.8236], ["Zr", 0.3532, 0.0572, 0.7452], ["O", 0.1314, 0.4568, 0.6804]]}, "structure_after_r2scan": {"lattice_angstrom": [[11.81, 0.0, 0.0], [0.0, 11.81, 0.0], [0.0, 0.0, 33.479]], "sites_fractional": [["In", 0.9904, 0.9957, 0.4395], ["In", 0.2562, 0.2425, 0.4411], ["In", 0.9991, 0.4878, 0.4347], ["In", 0.2458, 0.7666, 0.4382], ["In", 0.488, 0.9745, 0.4378], ["In", 0.7587, 0.251, 0.4361], ["In", 0.4872, 0.4867, 0.4385], ["In", 0.7693, 0.719, 0.4419], ["P", 0.1348, 0.3695, 0.3961], ["P", 0.381, 0.119, 0.3965], ["P", 0.1171, 0.8805, 0.3944], ["P", 0.375, 0.6318, 0.3997], ["P", 0.6223, 0.3727, 0.3963], ["P", 0.8736, 0.1195, 0.3938], ["P", 0.6363, 0.8594, 0.4023], ["P", 0.8791, 0.6128, 0.3905], ["In", 0.0023, 0.2497, 0.3526], ["In", 0.2497, 0.0029, 0.3522], ["In", 0.9993, 0.7489, 0.3512], ["In", 0.2519, 0.5033, 0.3532], ["In", 0.4996, 0.2477, 0.3521], ["In", 0.7444, 0.9944, 0.3529], ["In", 0.5034, 0.7495, 0.3535], ["In", 0.744, 0.4944, 0.3509], ["P", 0.125, 0.125, 0.3087], ["P", 0.375, 0.375, 0.3087], ["P", 0.125, 0.625, 0.3087], ["P", 0.375, 0.875, 0.3087], ["P", 0.625, 0.125, 0.3087], ["P", 0.875, 0.375, 0.3087], ["P", 0.625, 0.625, 0.3087], ["P", 0.875, 0.875, 0.3087], ["In", 0.0, 0.0, 0.2646], ["In", 0.25, 0.25, 0.2646], ["In", 0.0, 0.5, 0.2646], ["In", 0.25, 0.75, 0.2646], ["In", 0.5, 0.0, 0.2646], ["In", 0.75, 0.25, 0.2646], ["In", 0.5, 0.5, 0.2646], ["In", 0.75, 0.75, 0.2646], ["P", 0.125, 0.375, 0.2205], ["P", 0.375, 0.125, 0.2205], ["P", 0.125, 0.875, 0.2205], ["P", 0.375, 0.625, 0.2205], ["P", 0.625, 0.375, 0.2205], ["P", 0.875, 0.125, 0.2205], ["P", 0.625, 0.875, 0.2205], ["P", 0.875, 0.625, 0.2205], ["In", 0.0, 0.25, 0.1764], ["In", 0.25, 0.0, 0.1764], ["In", 0.0, 0.75, 0.1764], ["In", 0.25, 0.5, 0.1764], ["In", 0.5, 0.25, 0.1764], ["In", 0.75, 0.0, 0.1764], ["In", 0.5, 0.75, 0.1764], ["In", 0.75, 0.5, 0.1764], ["P", 0.125, 0.125, 0.1323], ["P", 0.375, 0.375, 0.1323], ["P", 0.125, 0.625, 0.1323], ["P", 0.375, 0.875, 0.1323], ["P", 0.625, 0.125, 0.1323], ["P", 0.875, 0.375, 0.1323], ["P", 0.625, 0.625, 0.1323], ["P", 0.875, 0.875, 0.1323], ["In", 0.0032, 0.9972, 0.0888], ["In", 0.2529, 0.2465, 0.0868], ["In", 0.9943, 0.5039, 0.0883], ["In", 0.2499, 0.7534, 0.0878], ["In", 0.5023, 0.9971, 0.0859], ["In", 0.7536, 0.2461, 0.0895], ["In", 0.4952, 0.5051, 0.0911], ["In", 0.7508, 0.7496, 0.086], ["P", 0.1192, 0.3746, 0.0466], ["P", 0.3806, 0.1246, 0.0406], ["P", 0.1244, 0.8759, 0.0439], ["P", 0.3821, 0.6306, 0.0452], ["P", 0.6238, 0.3786, 0.0529], ["P", 0.878, 0.1211, 0.0462], ["P", 0.6321, 0.8787, 0.0396], ["P", 0.868, 0.6178, 0.0414], ["In", 0.9894, 0.2551, 0.0033], ["In", 0.2354, 0.0123, 0.0002], ["In", 0.9987, 0.7472, 0.0009], ["In", 0.2404, 0.5121, 0.0088], ["In", 0.5063, 0.2698, 0.0036], ["In", 0.7683, 0.0027, 0.9953], ["In", 0.522, 0.733, 0.9996], ["In", 0.7327, 0.4856, 0.0002], ["O", 0.6994, 0.5812, 0.613], ["O", 0.2959, 0.1827, 0.5031], ["O", 0.7689, 0.7633, 0.5769], ["O", 0.0669, 0.2433, 0.6511], ["Si", 0.5704, 0.5934, 0.8441], ["Si", 0.1989, 0.7369, 0.7788], ["O", 0.6824, 0.0968, 0.8644], ["O", 0.1589, 0.0607, 0.617], ["Si", 0.7192, 0.2593, 0.9596], ["O", 0.3323, 0.9054, 0.4657], ["O", 0.3013, 0.8556, 0.5509], ["O", 0.6276, 0.6118, 0.9711], ["O", 0.4816, 0.6317, 0.7543], ["O", 0.8265, 0.3307, 0.9802], ["O", 0.0047, 0.1887, 0.7438], ["O", 0.3589, 0.9043, 0.6337], ["O", 0.3464, 0.9522, 0.7934], ["O", 0.6467, 0.5847, 0.6885], ["O", 0.2458, 0.2629, 0.929], ["O", 0.0156, 0.4357, 0.565], ["O", 0.8823, 0.8766, 0.9802], ["O", 0.2527, 0.3889, 0.5551], ["Zr", 0.3215, 0.0928, 0.6277], ["Si", 0.6897, 0.6151, 0.9267], ["Zr", 0.6513, 0.6236, 0.7468], ["O", 0.2462, 0.5041, 0.8617], ["Zr", 0.4937, 0.9259, 0.6809], ["O", 0.6918, 0.0669, 0.5397], ["Si", 0.0348, 0.7997, 0.6585], ["O", 0.4655, 0.5072, 0.8389], ["O", 0.0179, 0.2875, 0.9396], ["Si", 0.0667, 0.1637, 0.6128], ["O", 0.8112, 0.0181, 0.9244], ["O", 0.1071, 0.1116, 0.8997], ["O", 0.1271, 0.6315, 0.9843], ["O", 0.3702, 0.3686, 0.9843], ["Zr", 0.6643, 0.2849, 0.757], ["O", 0.6238, 0.6355, 0.5408], ["O", 0.5243, 0.719, 0.8368], ["O", 0.3531, 0.2006, 0.7704], ["O", 0.0528, 0.3492, 0.8195], ["O", 0.5086, 0.9773, 0.7358], ["O", 0.3201, 0.2608, 0.6193], ["Zr", 0.8219, 0.4729, 0.7993], ["O", 0.4507, 0.7754, 0.948], ["Zr", 0.9467, 0.5697, 0.7163], ["O", 0.8821, 0.3623, 0.4596], ["O", 0.7788, 0.9633, 0.6099], ["O", 0.66, 0.1249, 0.4626], ["O", 0.276, 0.7511, 0.8217], ["O", 0.8124, 0.2906, 0.7909], ["O", 0.6696, 0.1476, 0.9814], ["O", 0.6156, 0.5734, 0.8897], ["Zr", 0.8558, 0.0651, 0.5523], ["O", 0.1202, 0.8065, 0.6199], ["O", 0.5336, 0.3169, 0.7902], ["Si", 0.355, 0.8428, 0.9247], ["O", 0.5581, 0.9885, 0.6222], ["O", 0.0654, 0.6756, 0.6792], ["O", 0.9028, 0.2244, 0.5298], ["Si", 0.6033, 0.1098, 0.5063], ["O", 0.9455, 0.1176, 0.5991], ["O", 0.5526, 0.7573, 0.5983], ["O", 0.6696, 0.1162, 0.7827], ["O", 0.3823, 0.0659, 0.6822], ["O", 0.5972, 0.9431, 0.8154], ["O", 0.7049, 0.1594, 0.6337], ["Zr", 0.069, 0.1546, 0.5092], ["Si", 0.7116, 0.2637, 0.6663], ["O", 0.1705, 0.9014, 0.8637], ["O", 0.0434, 0.0614, 0.8037], ["Si", 0.3162, 0.3763, 0.9398], ["O", 0.9435, 0.9027, 0.569], ["O", 0.4538, 0.7678, 0.6918], ["O", 0.2307, 0.4834, 0.9457], ["O", 0.6881, 0.3869, 0.6468], ["Si", 0.1191, 0.359, 0.5512], ["Si", 0.2014, 0.7719, 0.8623], ["O", 0.6723, 0.571, 0.8121], ["O", 0.1107, 0.1317, 0.4532], ["O", 0.3644, 0.3725, 0.4626], ["Zr", 0.1254, 0.6119, 0.9224], ["O", 0.1026, 0.6794, 0.8632], ["Zr", 0.8913, 0.4009, 0.9089], ["Si", 0.8522, 0.8474, 0.6001], ["Zr", 0.446, 0.864, 0.8288], ["O", 0.0752, 0.7399, 0.5284], ["O", 0.1497, 0.6083, 0.7793], ["O", 0.5036, 0.0118, 0.5], ["O", 0.6722, 0.7938, 0.748], ["O", 0.1, 0.8306, 0.7747], ["O", 0.6644, 0.5944, 0.4654], ["O", 0.8367, 0.2646, 0.6861], ["O", 0.7415, 0.4509, 0.5246], ["Si", 0.3312, 0.3839, 0.5983], ["O", 0.2743, 0.4846, 0.623], ["O", 0.6763, 0.9726, 0.6831], ["O", 0.4052, 0.404, 0.9051], ["Zr", 0.8986, 0.398, 0.5191], ["Si", 0.4285, 0.2448, 0.8072], ["O", 0.3262, 0.5826, 0.6997], ["O", 0.2829, 0.9298, 0.9506], ["O", 0.9072, 0.7891, 0.6385], ["Zr", 0.8703, 0.8385, 0.9202], ["Zr", 0.443, 0.8819, 0.5869], ["O", 0.2925, 0.7568, 0.7442], ["O", 0.616, 0.3476, 0.9597], ["O", 0.2644, 0.7413, 0.9058], ["Si", 0.6593, 0.6814, 0.5845], ["O", 0.4493, 0.3945, 0.5753], ["O", 0.8323, 0.6248, 0.7513], ["Zr", 0.9915, 0.3018, 0.7022], ["O", 0.9574, 0.5588, 0.4934], ["Si", 0.1255, 0.1995, 0.9346], ["O", 0.1227, 0.138, 0.979], ["Si", 0.6834, 0.025, 0.6381], ["Zr", 0.6956, 0.9536, 0.7495], ["Zr", 0.0435, 0.0072, 0.8593], ["O", 0.1829, 0.037, 0.7303], ["O", 0.5254, 0.467, 0.5004], ["O", 0.0267, 0.4948, 0.8964], ["O", 0.9424, 0.5703, 0.8185], ["O", 0.9015, 0.1391, 0.8597], ["Zr", 0.037, 0.9704, 0.7469], ["O", 0.9418, 0.425, 0.7461], ["Zr", 0.963, 0.2206, 0.8021], ["Si", 0.7963, 0.1152, 0.8899], ["O", 0.8593, 0.9764, 0.7501], ["Si", 0.6437, 0.5359, 0.5091], ["O", 0.0917, 0.3322, 0.5041], ["O", 0.4054, 0.898, 0.884], ["O", 0.942, 0.0333, 0.4995], ["Si", 0.6093, 0.0778, 0.8244], ["O", 0.7007, 0.4459, 0.7511], ["O", 0.1509, 0.0106, 0.5313], ["O", 0.3491, 0.3187, 0.8361], ["Si", 0.3654, 0.4376, 0.8599], ["O", 0.8552, 0.5255, 0.6693], ["O", 0.7365, 0.7404, 0.9179], ["O", 0.6229, 0.2341, 0.7015], ["O", 0.778, 0.2352, 0.9156], ["O", 0.54, 0.2247, 0.5193], ["Si", 0.7215, 0.5194, 0.6559], ["O", 0.1129, 0.2302, 0.5708], ["O", 0.3883, 0.0501, 0.5715], ["O", 0.9268, 0.8945, 0.8693], ["Si", 0.3935, 0.6831, 0.7233], ["Zr", 0.4167, 0.332, 0.5196], ["O", 0.7933, 0.5237, 0.9365], ["O", 0.8254, 0.4078, 0.8583], ["Zr", 0.1255, 0.8611, 0.5641], ["O", 0.0324, 0.8954, 0.6912], ["O", 0.9148, 0.7744, 0.4728], ["Zr", 0.1949, 0.556, 0.6682], ["Zr", 0.3212, 0.014, 0.516], ["O", 0.1134, 0.6598, 0.4566], ["O", 0.9977, 0.7309, 0.9354], ["Zr", 0.0935, 0.5164, 0.8287], ["Si", 0.0126, 0.6873, 0.4891], ["O", 0.4868, 0.137, 0.8311], ["Zr", 0.3394, 0.05, 0.7469], ["O", 0.0941, 0.4513, 0.6929]]}, "definitions": "The barrier for holes is the channel's valence edge less the insulator's, and that for electrons is the insulator's conduction edge less the channel's. By our own rule, the glass's valence edge passes over one filled level for every 20 anions, which in oxides usually puts it 0.2 to 0.7 eV under the highest, and with nitrogen can put it further. Its conduction edge passes over up to as many empty levels that are spread over fewer than ten atoms.", "run_times": ["r²SCAN and HSE06 on the channel's crystal in our DFT code (8 atoms): 28 s on 16 vCPUs (AMD EPYC).", "melt, quench and vibrations of the glass with PET-MAD, 6 runs (108 atoms): 3,154 to 3,234 s each on 4 vCPUs (AMD EPYC).", "r²SCAN relaxation of the glass in our DFT code, 6 runs (108 atoms): 109 to 678 s each on 16 vCPUs (AMD EPYC, Intel Xeon).", "levels of the glass in our DFT code, once with HSE06 and twice with dielectric-dependent PBE0, 6 runs (108 atoms): 219 to 726 s each on 16 vCPUs (AMD EPYC, Intel Xeon).", "melt and quench of the insulator on the channel with PET-MAD, 10 runs (250 atoms): 702 to 1,395 s each on 16 vCPUs (AMD EPYC, Intel Xeon).", "r²SCAN relaxation of the stack in our DFT code, 10 runs (250 atoms): 202 to 518 s each on 16 vCPUs (AMD EPYC, Intel Xeon)."]}